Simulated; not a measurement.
{"formula": "Ba0.5Sr0.5S3", "space_group": "P-42_1m", "property": "random alloy", "of": {"alloy": "Ba1-xSrxS3", "x": 0.5}, "method": {"name": "r²SCAN+rVV10 on a special quasirandom cell of 120 atoms, at 0 K and without the entropy of mixing; the gap is HSE06's without spin–orbit coupling, self-consistent on one k-point, plus what a dense mesh adds in the end members, and with degenerate band edges averaged", "program": "The DFT code, and icet 4.0 for the arrangement", "known_error": "In our tests on 150 semiconductors to which it gave 1 to 4 eV, HSE06 missed the measured gap by 0.3 eV on average, and was up to about 1 eV too narrow in ionic ones; in 15 alloys, mostly of tetrahedral semiconductors, its bowing was 0.2 eV off on average."}, "notes": ["A point with no name holds a band edge of an end member, and in the alloy may lie on a valley's slope.", "The gap with spin–orbit coupling is HSE06's, less the 0.02 eV that the coupling takes from the end members' gaps in r²SCAN+rVV10, in proportion.", "The distances are means over each shared site's 12 nearest atoms.", "Coordinates of k are in the reciprocal axes of the conventional cell."], "caution": "Some of these results are doubtful; see the notes after them.", "values": {"band_gap_eV": 2.52, "band_gap_with_spin_orbit_eV": 2.5, "gap_type": null, "valence_top_at": "Γ", "conduction_bottom_at": "Γ", "gaps_to_the_conduction_edge_at_other_points_eV": {"near k = (0, 0, 0.13)": 2.54}, "bowing_at_this_x_eV": 0.01, "end_members_gaps_in_this_structure_eV": {"BaS3": 2.47, "SrS3": 2.57}, "mixing_energy_meV_per_atom": 4.2, "interaction_parameter_eV_per_shared_site": 0.067, "formation_energy_eV_per_atom": -1.273, "density_g_per_cm3": 3.71, "volume_Å3_per_atom": 23.37, "volume_above_vegards_law_percent": 0.3, "mean_nearest_neighbour_distances_Å": {"Ba–S": 3.33, "Sr–S": 3.28}}, "structure": {"cell": {"a": 6.795, "c": 4.049}, "sites": [[{"Ba": 0.5, "Sr": 0.5}, "2a", 0, 0, 0], ["S", "2c", 0, 0.5, 0.1985], ["S", "4e", 0.1825, 0.6825, 0.4746]], "relaxed_in": "r²SCAN+rVV10", "starting_structure": "one between the relaxed BaS3 and SrS3, both begun in the structure of BaS3, which is a calculated one from the Materials Project"}, "ground_state": {"method": "r²SCAN+rVV10", "program": "dft", "energy_above_hull_meV_per_atom": 10}, "notes_on_the_results": {"notes": ["The direct and indirect gaps are too close to tell which is the smaller.", "Among measured and predicted phases the hull is of BaS3 (P-42_1m), SrS (Fm-3m) and S, and lies 6 meV per atom below the end members in this structure, from which the mixing energy is taken.", "The structure is the supercell's average, in BaS3's symmetry, and the atoms lie up to 0.16 Å from its sites. A learned potential took the relaxation's first steps, and DFT finished it.", "The formation energy is relative to fcc Sr (ferromagnetic in r²SCAN+rVV10, unlike the real metal; the moments lower that metal by about 8 meV per Sr atom), bcc Ba and orthorhombic S₈."]}, "run_times": {"this_property": ["r²SCAN+rVV10 single point, 2 runs (8 atoms): 10 s (48 k-points, spin-polarised) and 13 s (192 k-points) on 4 vCPUs (Intel Xeon).", "r²SCAN+rVV10 relaxation (8 atoms, 48 k-points, 8 steps): 13 s on 4 vCPUs (Intel Xeon).", "r²SCAN+rVV10 single point with band energies, 3 runs (8 atoms, 48 k-points): from 8 s (bands at 8 k-points) to 19 s (bands at 54 k-points) on 4 vCPUs (Intel Xeon), summing to 36 s.", "The learned potential PET-MAD, first guess at the structure, which DFT may not use (8 atoms): 18 s on 4 vCPUs (AMD EPYC).", "r²SCAN+rVV10 single point, 4 runs (8 atoms): from 8 s (216 k-points) to 14 s (120 k-points) on 4 vCPUs (AMD EPYC), summing to 45 s.", "r²SCAN+rVV10 relaxation (8 atoms, 48 k-points, 6 steps): 11 s on 4 vCPUs (AMD EPYC).", "r²SCAN+rVV10 relaxation (120 atoms, 2×2×2 k-mesh, 5 steps): 96 s on 16 vCPUs (AMD EPYC).", "r²SCAN+rVV10 single point with band energies, 4 runs (8 atoms): from 5 s (48 k-points, bands at 8 k-points) to 14 s (48 k-points, bands at 60 k-points) on 4 vCPUs (AMD EPYC), summing to 33 s.", "r²SCAN+rVV10 single point with band energies (120 atoms, 1 k-point, bands at 2 k-points): 27 s on 16 vCPUs (AMD EPYC).", "The learned potential PET-MAD, relaxations of the shaken end members, with the choice of their supercell (120 atoms): 61 s on 4 vCPUs (AMD EPYC).", "HSE06 single point with band energies, 4 runs (8 atoms, bands at 3 k-points): from 9 s (54 k-points) to 17 s (15 k-points) on 16 vCPUs (AMD EPYC), summing to 58 s.", "icet and the learned potential PET-MAD, search for a special quasirandom structure, and its relaxation to start DFT from (120 atoms): 54 s on 4 vCPUs (AMD EPYC).", "r²SCAN+rVV10+SOC single point with band energies, 2 runs (8 atoms, 15 k-points, bands at 3 k-points): 13 to 14 s each on 4 vCPUs (AMD EPYC).", "HSE06 single point with unfolded bands (120 atoms, 1 k-point, bands at 2 k-points): 15 min on 32 vCPUs (AMD EPYC).", "Together these used 9.1 vCPU-hours.", "Its runs, timed or not, include those on its pure end members."]}}